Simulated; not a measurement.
{"formula": "C24H16Cl2Cu2N2O2", "space_group": "P-1", "property": "refractive index and optical absorption", "method": {"name": "r²SCAN+rVV10 by independent particles, moved to HSE06's gap, without excitons, local fields, phonons or spin–orbit coupling", "program": "dft", "known_error": "In our tests on 54 crystals with direct gaps over 1.2 eV, it missed the refractive index measured below the gap by 3% on average, while Abbe numbers were about a quarter too high, and absorption near the edge was often only half the measured."}, "notes": ["Local fields would lower the index and the absorption most for light polarised perpendicular to its layers. In our tests on four layered semiconductors, that index less the one within the layers was 0.2 to 0.6 too high, so a large birefringence may be half the real one, and a small one many times too small or of the wrong sign.", "The onsets share the error of HSE06's gap. In our tests on 80 compounds of Cu or Ag, HSE06 missed the measured gap by 0.35 eV on average, and was usually too narrow.", "Coordinates of k are in the reciprocal axes of the conventional cell.", "The remaining notes are on the crystal's structure and ground state.", "r²SCAN binds monovalent Cu in halides too weakly against divalent Cu and the metal, by 0.3 to 0.5 eV for each Cu atom in our tests against measurement. So it makes the real CuCl, CuBr and CuI unstable, and halides with less Cu too stable.", "r²SCAN+rVV10 puts Cu's and Ag's filled d levels too high, so such a compound's gap is typically 0.6 to 1.1 eV too narrow, and can close."], "values": {"refractive_index_at_long_wavelengths": 2.04, "electronic_permittivity": 4.18, "refractive_index_at_589_nm": 2.37, "refractive_index_at_589_nm_by_polarisation": {"at 23° from a": 1.68, "at 36° from c": 2.32, "at 40° from b": 2.93}, "birefringence_at_long_wavelengths": 0.719, "birefringence_at_589_nm": 1.25, "abbe_number": null, "onset_of_direct_absorption_at_1_per_μm_eV": 2.23, "onset_above_band_gap_eV": 0.26, "onset_of_direct_absorption_at_10_per_μm_eV": 2.24, "direct_absorption_at_589_nm_per_μm": 0, "efficiency_of_an_ideal_solar_cell_0.5_μm_thick_by_direct_absorption_percent": 14.9}, "structure": {"cell": {"a": 3.651, "b": 11.384, "c": 11.663, "alpha": 88.76, "beta": 80.56, "gamma": 86.59}, "sites": [["N", "2i", 0.044, 0.2911, 0.1251], ["H", "2i", 0.1104, 0.4172, 0.6368], ["H", "2i", 0.1476, 0.9464, 0.1917], ["H", "2i", 0.1794, 0.238, 0.7538], ["H", "2i", 0.1954, 0.9359, 0.5452], ["H", "2i", 0.2623, 0.573, 0.7688], ["H", "2i", 0.39, 0.4231, 0.4286], ["H", "2i", 0.4747, 0.7916, 0.0653], ["H", "2i", 0.4798, 0.9413, 0.3386], ["Cu", "2i", 0.1553, 0.3894, 0.9884], ["C", "2i", 0.1161, 0.1787, 0.147], ["C", "2i", 0.1613, 0.6639, 0.7739], ["C", "2i", 0.2073, 0.7512, 0.6922], ["C", "2i", 0.2662, 0.3406, 0.5965], ["C", "2i", 0.3055, 0.9701, 0.1084], ["C", "2i", 0.3026, 0.2385, 0.6627], ["C", "2i", 0.3131, 0.0887, 0.0727], ["C", "2i", 0.3482, 0.8587, 0.5055], ["C", "2i", 0.381, 0.7562, 0.5721], ["C", "2i", 0.4218, 0.3436, 0.48], ["C", "2i", 0.4894, 0.8829, 0.037], ["C", "2i", 0.5066, 0.861, 0.389], ["O", "2i", 0.0308, 0.8517, 0.7427], ["Cl", "2i", 0.2892, 0.5774, 0.1262]], "relaxed_in": "r²SCAN+rVV10", "starting_structure": "a measured one from the Crystallography Open Database"}, "ground_state": {"method": "r²SCAN+rVV10", "program": "dft", "energy_above_hull_meV_per_atom": 236, "magnetic_order": "none"}, "notes_on_the_results": {"notes": ["Every transition is moved up by 1.03 eV, which makes the least direct gap 2.23 eV, as in HSE06. The band gap in HSE06 is 1.97 eV, and without phonons nothing is absorbed between the two.", "The transition across r²SCAN+rVV10's least direct gap, at a point near k = (0.08, −0.44, 0.08), is weak: its Kane energy 2|p|²/m is 0.11 eV, as a mean over polarisations. The first transition at that point whose mean Kane energy is 1 eV or more lies 1.11 eV higher. But absorption is strong just above that gap, so the transition across the least direct gap doesn't describe the edge.", "Some polarisation reaches 1 per μm at 2.23 eV, and at 3.31 eV all of them do, a spread of 1.07 eV. The first polarisation lies at 29° from b and the last at 35° from b, 62° apart.", "Up to 9 eV, the mean ε₂, smoothed, has 5 peaks, of which the lowest in energy and the most prominent are 2.1 at 2.8 eV, 7.6 at 3.5 eV, 4.6 at 4.9 eV and 4.8 at 6.4 eV.", "The mean index rises by 0.0615 from 656 to 486 nm, for an Abbe number of 22.3, which doesn't count, since the crystal absorbs at or near those wavelengths.", "Sunlight (AM1.5G) offers 15.2 mA/cm² above the band gap of 1.97 eV, of which a film 500 nm thick on a mirror, with no reflection at its front, absorbs 9.8 by direct transitions. With only the radiative loss of a perfect absorber with that gap, a film's efficiency would be 14.9%."]}, "run_times": {"this_property": ["HSE06 single point with band energies (48 atoms, 28 k-points, bands at 8 k-points): 49 s on 32 vCPUs (AMD EPYC).", "r²SCAN+rVV10 single point with independent-particle optics, 2 runs (48 atoms, 80 k-points): 49 s (1 k-point for the optics, 58 empty bands) and 14 min (116 empty bands) on 16 vCPUs (AMD EPYC).", "Together these used 4.3 vCPU-hours."]}}